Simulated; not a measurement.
{"series": "Responses to fields and strains: Hf0.5Zr0.5O2 with n Gd on cation sites and n F on anion sites, in a cell of 32 formula units, stress-free", "what_changes": "the number n", "about": "These values are gathered from the members' own records, and the series may have further members that aren't given here. A pair of members is compared in the methods that have both. The methods disagree on it if two put it in opposite orders, each by more than any stated margin, and it's otherwise too close to tell if one is within that margin. Signs are counted likewise. A percentage is null where the mean size is within the margin. Agreement between methods doesn't show that they're right.", "quantities": [{"quantity": "the polar phase's mean static permittivity", "methods_and_checks": ["DFT, for one domain at 0 K, from structures that the learned potential PET-MAD proposed. Each functional has its own relaxations. Against measurements, the static permittivity of stress-free cells in r²SCAN+rVV10 had errors of −31 to +145% (8 values) in HfO2 and its alloys and −11 to +27% (6 values) in ZrO2 and its alloys."], "members": [{"member": "n = 0 (Hf16Zr16O64)", "r²SCAN+rVV10": 22.9, "r²SCAN": 23.6, "PBEsol": 24.2, "LDA": 22.7, "HSE06": 22.7}, {"member": "n = 1 (Zr16Hf15GdO63F)", "r²SCAN+rVV10": 22.9, "r²SCAN": 23.7, "PBEsol": 24.2, "LDA": 22.7, "HSE06": 22.7}, {"member": "n = 2 (Hf15Zr15Gd2O62F2)", "r²SCAN+rVV10": 22.6, "r²SCAN": 23.4, "PBEsol": 23.9, "LDA": 22.5, "HSE06": 22.5}, {"member": "n = 4 (Hf14Zr14Gd4O60F4)", "r²SCAN+rVV10": 22.2, "r²SCAN": 22.9, "PBEsol": 23.4, "LDA": 22.0, "HSE06": 22.2}], "agreement": {"margin": 0.2, "all methods": {"on_each_member's_sign": {"agree": 4, "disagree": 0}, "on_each_pair's_order": {"agree": 3, "disagree": 0, "too_close_to_tell": 3}}, "r²SCAN against r²SCAN+rVV10": {"on_each_member's_sign": {"agree": 4, "disagree": 0}, "on_each_pair's_order": {"agree": 4, "disagree": 0, "too_close_to_tell": 2}, "mean_difference": 0.75, "mean_absolute_difference_as_percent_of_the_mean_size": 3.3, "mean_absolute_difference_in_changes_between_members_as_percent_of_their_mean_size": 16.7}, "PBEsol against r²SCAN+rVV10": {"on_each_member's_sign": {"agree": 4, "disagree": 0}, "on_each_pair's_order": {"agree": 5, "disagree": 0, "too_close_to_tell": 1}, "mean_difference": 1.27, "mean_absolute_difference_as_percent_of_the_mean_size": 5.6, "mean_absolute_difference_in_changes_between_members_as_percent_of_their_mean_size": 12.5}, "LDA against r²SCAN+rVV10": {"on_each_member's_sign": {"agree": 4, "disagree": 0}, "on_each_pair's_order": {"agree": 3, "disagree": 0, "too_close_to_tell": 3}, "mean_difference": -0.175, "mean_absolute_difference_as_percent_of_the_mean_size": 0.8, "mean_absolute_difference_in_changes_between_members_as_percent_of_their_mean_size": 12.5}, "HSE06 against r²SCAN+rVV10": {"on_each_member's_sign": {"agree": 4, "disagree": 0}, "on_each_pair's_order": {"agree": 3, "disagree": 0, "too_close_to_tell": 3}, "mean_difference": -0.125, "mean_absolute_difference_as_percent_of_the_mean_size": 0.6, "mean_absolute_difference_in_changes_between_members_as_percent_of_their_mean_size": 29.2}}}, {"quantity": "the polar phase's e33, in C/m²", "methods_and_checks": ["DFT, for one domain at 0 K, from structures that the learned potential PET-MAD proposed. Each functional has its own relaxations. Signs are for an axis along the polarisation, as counted from the fluorite structure. This quantity wasn't checked against measurements in HfO2 or ZrO2."], "members": [{"member": "n = 0 (Hf16Zr16O64)", "r²SCAN+rVV10": -1.52, "r²SCAN": -1.37, "PBEsol": -1.44, "LDA": -1.61, "HSE06": -1.35}, {"member": "n = 1 (Zr16Hf15GdO63F)", "r²SCAN+rVV10": -1.53, "r²SCAN": -1.38, "PBEsol": -1.43, "LDA": -1.61, "HSE06": -1.34}, {"member": "n = 2 (Hf15Zr15Gd2O62F2)", "r²SCAN+rVV10": -1.52, "r²SCAN": -1.36, "PBEsol": -1.41, "LDA": -1.58, "HSE06": -1.32}, {"member": "n = 4 (Hf14Zr14Gd4O60F4)", "r²SCAN+rVV10": -1.43, "r²SCAN": -1.27, "PBEsol": -1.3, "LDA": -1.48, "HSE06": -1.22}], "agreement": {"margin": 0.015, "all methods": {"on_each_member's_sign": {"agree": 4, "disagree": 0}, "on_each_pair's_order": {"agree": 3, "disagree": 0, "too_close_to_tell": 3}}, "r²SCAN against r²SCAN+rVV10": {"on_each_member's_sign": {"agree": 4, "disagree": 0}, "on_each_pair's_order": {"agree": 3, "disagree": 0, "too_close_to_tell": 3}, "mean_difference": 0.155, "mean_absolute_difference_as_percent_of_the_mean_size": 10.3, "mean_absolute_difference_in_changes_between_members_as_percent_of_their_mean_size": 13.3}, "PBEsol against r²SCAN+rVV10": {"on_each_member's_sign": {"agree": 4, "disagree": 0}, "on_each_pair's_order": {"agree": 3, "disagree": 0, "too_close_to_tell": 3}, "mean_difference": 0.105, "mean_absolute_difference_as_percent_of_the_mean_size": 7.0, "mean_absolute_difference_in_changes_between_members_as_percent_of_their_mean_size": 53.3}, "LDA against r²SCAN+rVV10": {"on_each_member's_sign": {"agree": 4, "disagree": 0}, "on_each_pair's_order": {"agree": 3, "disagree": 0, "too_close_to_tell": 3}, "mean_difference": -0.07, "mean_absolute_difference_as_percent_of_the_mean_size": 4.7, "mean_absolute_difference_in_changes_between_members_as_percent_of_their_mean_size": 46.7}, "HSE06 against r²SCAN+rVV10": {"on_each_member's_sign": {"agree": 4, "disagree": 0}, "on_each_pair's_order": {"agree": 3, "disagree": 0, "too_close_to_tell": 3}, "mean_difference": 0.192, "mean_absolute_difference_as_percent_of_the_mean_size": 12.8, "mean_absolute_difference_in_changes_between_members_as_percent_of_their_mean_size": 43.3}}}, {"quantity": "the polar phase's d33 with its plane clamped, in pm/V", "methods_and_checks": ["DFT, for one domain at 0 K, from structures that the learned potential PET-MAD proposed. Each functional has its own relaxations. Signs are for an axis along the polarisation, as counted from the fluorite structure. This quantity wasn't checked against measurements in HfO2 or ZrO2."], "members": [{"member": "n = 0 (Hf16Zr16O64)", "r²SCAN+rVV10": -3.88, "r²SCAN": -3.48, "PBEsol": -3.82, "LDA": -4.16, "HSE06": -3.32}, {"member": "n = 1 (Zr16Hf15GdO63F)", "r²SCAN+rVV10": -4.03, "r²SCAN": -3.59, "PBEsol": -3.9, "LDA": -4.24, "HSE06": -3.38}, {"member": "n = 2 (Hf15Zr15Gd2O62F2)", "r²SCAN+rVV10": -4.09, "r²SCAN": -3.63, "PBEsol": -3.91, "LDA": -4.27, "HSE06": -3.41}, {"member": "n = 4 (Hf14Zr14Gd4O60F4)", "r²SCAN+rVV10": -3.99, "r²SCAN": -3.52, "PBEsol": -3.73, "LDA": -4.09, "HSE06": -3.3}], "agreement": {"margin": 0.05, "all methods": {"on_each_member's_sign": {"agree": 4, "disagree": 0}, "on_each_pair's_order": {"agree": 3, "disagree": 1, "too_close_to_tell": 2}}, "r²SCAN against r²SCAN+rVV10": {"on_each_member's_sign": {"agree": 4, "disagree": 0}, "on_each_pair's_order": {"agree": 3, "disagree": 0, "too_close_to_tell": 3}, "mean_difference": 0.443, "mean_absolute_difference_as_percent_of_the_mean_size": 11.1, "mean_absolute_difference_in_changes_between_members_as_percent_of_their_mean_size": 34.3}, "PBEsol against r²SCAN+rVV10": {"on_each_member's_sign": {"agree": 4, "disagree": 0}, "on_each_pair's_order": {"agree": 3, "disagree": 1, "too_close_to_tell": 2}, "mean_difference": 0.158, "mean_absolute_difference_as_percent_of_the_mean_size": 3.9, "mean_absolute_difference_in_changes_between_members_as_percent_of_their_mean_size": 97.0}, "LDA against r²SCAN+rVV10": {"on_each_member's_sign": {"agree": 4, "disagree": 0}, "on_each_pair's_order": {"agree": 3, "disagree": 1, "too_close_to_tell": 2}, "mean_difference": -0.192, "mean_absolute_difference_as_percent_of_the_mean_size": 4.8, "mean_absolute_difference_in_changes_between_members_as_percent_of_their_mean_size": 85.1}, "HSE06 against r²SCAN+rVV10": {"on_each_member's_sign": {"agree": 4, "disagree": 0}, "on_each_pair's_order": {"agree": 3, "disagree": 0, "too_close_to_tell": 3}, "mean_difference": 0.645, "mean_absolute_difference_as_percent_of_the_mean_size": 16.1, "mean_absolute_difference_in_changes_between_members_as_percent_of_their_mean_size": 62.7}}}, {"quantity": "the tetragonal phase's mean static permittivity", "methods_and_checks": ["DFT, for one domain at 0 K, from structures that the learned potential PET-MAD proposed. Each functional has its own relaxations. Against measurements, the static permittivity of stress-free cells in r²SCAN+rVV10 had errors of −31 to +145% (8 values) in HfO2 and its alloys and −11 to +27% (6 values) in ZrO2 and its alloys."], "members": [{"member": "n = 0 (Hf16Zr16O64)", "r²SCAN+rVV10": 60.2, "r²SCAN": 77.3, "PBEsol": 63.4, "LDA": 46.2, "HSE06": 62.9}, {"member": "n = 1 (Zr16Hf15GdO63F)", "r²SCAN+rVV10": 66.0, "r²SCAN": 88.9, "PBEsol": 69.7, "LDA": 46.8, "HSE06": 73.3}, {"member": "n = 2 (Hf15Zr15Gd2O62F2)", "note": "In r²SCAN and HSE06 the tetragonal cell has distorted with the cell's own period, and only 50% of the Hf and Zr that could have eight bonds keep them. That can halve its permittivity. The other methods are in a less distorted form.", "r²SCAN+rVV10": 47.6, "r²SCAN": 38.0, "PBEsol": 50.5, "LDA": 41.6, "HSE06": 34.9}, {"member": "n = 4 (Hf14Zr14Gd4O60F4)", "note": "In r²SCAN, PBEsol and HSE06 the tetragonal cell has distorted with the cell's own period, and only 71 to 79% of the Hf and Zr that could have eight bonds keep them. That can halve its permittivity.", "r²SCAN+rVV10": 38.1, "r²SCAN": 43.6, "PBEsol": 41.7, "LDA": 35.8, "HSE06": 44.4}], "agreement": {"margin": 0.5, "all methods": {"on_each_member's_sign": {"agree": 4, "disagree": 0}, "on_each_pair's_order": {"agree": 5, "disagree": 1}}, "r²SCAN against r²SCAN+rVV10": {"on_each_member's_sign": {"agree": 4, "disagree": 0}, "on_each_pair's_order": {"agree": 5, "disagree": 1}, "mean_difference": 8.97, "mean_absolute_difference_as_percent_of_the_mean_size": 26.0, "mean_absolute_difference_in_changes_between_members_as_percent_of_their_mean_size": 113.3}, "PBEsol against r²SCAN+rVV10": {"on_each_member's_sign": {"agree": 4, "disagree": 0}, "on_each_pair's_order": {"agree": 6, "disagree": 0}, "mean_difference": 3.35, "mean_absolute_difference_as_percent_of_the_mean_size": 6.3, "mean_absolute_difference_in_changes_between_members_as_percent_of_their_mean_size": 2.9}, "LDA against r²SCAN+rVV10": {"on_each_member's_sign": {"agree": 4, "disagree": 0}, "on_each_pair's_order": {"agree": 6, "disagree": 0}, "mean_difference": -10.4, "mean_absolute_difference_as_percent_of_the_mean_size": 19.6, "mean_absolute_difference_in_changes_between_members_as_percent_of_their_mean_size": 61.0}, "HSE06 against r²SCAN+rVV10": {"on_each_member's_sign": {"agree": 4, "disagree": 0}, "on_each_pair's_order": {"agree": 5, "disagree": 1}, "mean_difference": 0.9, "mean_absolute_difference_as_percent_of_the_mean_size": 13.7, "mean_absolute_difference_in_changes_between_members_as_percent_of_their_mean_size": 66.0}}}, {"quantity": "the monoclinic phase's mean static permittivity", "methods_and_checks": ["DFT, for one domain at 0 K, from structures that the learned potential PET-MAD proposed. Each functional has its own relaxations. Against measurements, the static permittivity of stress-free cells in r²SCAN+rVV10 had errors of −31 to +145% (8 values) in HfO2 and its alloys and −11 to +27% (6 values) in ZrO2 and its alloys."], "members": [{"member": "n = 0 (Hf16Zr16O64)", "r²SCAN+rVV10": 18.5, "r²SCAN": 18.8, "PBEsol": 19.4, "LDA": 18.5, "HSE06": 18.1}, {"member": "n = 1 (Zr16Hf15GdO63F)", "r²SCAN+rVV10": 18.4, "r²SCAN": 18.8, "PBEsol": 19.3, "LDA": 18.3, "HSE06": 18.1}, {"member": "n = 2 (Hf15Zr15Gd2O62F2)", "r²SCAN+rVV10": 18.3, "r²SCAN": 18.7, "PBEsol": 19.2, "LDA": 18.1, "HSE06": 18.0}, {"member": "n = 4 (Hf14Zr14Gd4O60F4)", "r²SCAN+rVV10": 17.9, "r²SCAN": 18.3, "PBEsol": 18.7, "LDA": 17.7, "HSE06": 17.7}], "agreement": {"margin": 0.2, "all methods": {"on_each_member's_sign": {"agree": 4, "disagree": 0}, "on_each_pair's_order": {"agree": 3, "disagree": 0, "too_close_to_tell": 3}}, "r²SCAN against r²SCAN+rVV10": {"on_each_member's_sign": {"agree": 4, "disagree": 0}, "on_each_pair's_order": {"agree": 3, "disagree": 0, "too_close_to_tell": 3}, "mean_difference": 0.375, "mean_absolute_difference_as_percent_of_the_mean_size": 2.1, "mean_absolute_difference_in_changes_between_members_as_percent_of_their_mean_size": 15.8}, "PBEsol against r²SCAN+rVV10": {"on_each_member's_sign": {"agree": 4, "disagree": 0}, "on_each_pair's_order": {"agree": 3, "disagree": 0, "too_close_to_tell": 3}, "mean_difference": 0.875, "mean_absolute_difference_as_percent_of_the_mean_size": 4.8, "mean_absolute_difference_in_changes_between_members_as_percent_of_their_mean_size": 15.8}, "LDA against r²SCAN+rVV10": {"on_each_member's_sign": {"agree": 4, "disagree": 0}, "on_each_pair's_order": {"agree": 3, "disagree": 0, "too_close_to_tell": 3}, "mean_difference": -0.125, "mean_absolute_difference_as_percent_of_the_mean_size": 0.7, "mean_absolute_difference_in_changes_between_members_as_percent_of_their_mean_size": 36.8}, "HSE06 against r²SCAN+rVV10": {"on_each_member's_sign": {"agree": 4, "disagree": 0}, "on_each_pair's_order": {"agree": 3, "disagree": 0, "too_close_to_tell": 3}, "mean_difference": -0.3, "mean_absolute_difference_as_percent_of_the_mean_size": 1.6, "mean_absolute_difference_in_changes_between_members_as_percent_of_their_mean_size": 31.6}}}]}